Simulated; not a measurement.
{"formula": "SrLaY2Co", "space_group": "P4/mmm", "property": "magnetocrystalline anisotropy and orbital moments", "method": {"name": "r²SCAN with spin–orbit coupling, in the projected form, by second variation, summed by tetrahedra", "program": "dft", "known_error": "On 20 ferromagnetic metals in our tests, given their measured structures and orders, it had the measured easy direction for 16 and the anisotropy constant within a factor of two for 10, but another order can reverse its sign. r²SCAN has no unique form for spins that can tilt. On 60 random magnets with small cells, in the DFT code but with smearing, older PAW data and coarser k-meshes, the spin–orbit part in its multicollinear form, which we trust less, differed from the projected form's by a median of 21%, and had the other sign for 6. In the projected form, second variation came within 10% of self-consistent runs for 56 of the 58 of those that had both."}, "notes": ["In the calculated order, spins are opposed in all of the Co–Co pairs at 5.40 Å and in none at 5.56 Å. The real crystal's pattern can be another.", "The anisotropy is for 0 K, and includes the dipolar energy. We haven't tested the orbital moments against measurements."], "caution": "Some of these results are doubtful; see the notes after them.", "values": {"anisotropy_constant_MJ_per_m3": -0.032, "anisotropy_energy_meV_per_magnetic_atom": -0.033, "easy_plane_at_right_angles_to": "c", "direction_is_clear_of_the_k_point_error": false, "orbital_moments_μB": {"spins along c": {"Y": -0.01, "Co": 0.044}, "spins along a": {"Y": -0.006, "Co": 0.039}}}, "structure": {"cell": {"a": 5.56, "c": 5.403}, "sites": [["Sr", "1a", 0, 0, 0], ["La", "1c", 0.5, 0.5, 0], ["Y", "2e", 0, 0.5, 0.5], ["Co", "1d", 0.5, 0.5, 0.5]], "relaxed_in": "r²SCAN", "starting_structure": "a calculated one from the Alexandria database"}, "ground_state": {"method": "r²SCAN", "program": "dft", "energy_above_hull_meV_per_atom": null, "magnetic_order": "antiferromagnetic"}, "notes_on_the_results": {"notes": ["Spin–orbit coupling is added to the collinear state by second variation. In r²SCAN the spin moments within atomic spheres are Y ±0.14, Co ±0.87 μB.", "The spins come out lying in the plane at right angles to c. Along c they cost 0.0330 meV per magnetic atom more, so K = −0.0317 MJ/m³, to within about 0.0159 from the k-points and how they are summed. K is too near its error, so which direction is easier isn't settled.", "In meV per magnetic atom, the energy along a less that along c is made of −0.0013 from spin–orbit coupling in second variation with smearing, −0.0331 from removing the smearing and +0.0013 from the dipolar fields between the atoms (without a sample's shape). Half the change in each element's spin–orbit energy is Sr +0.0182, La −0.0665, Y +0.0002, Co +0.0445. That splits what two elements cause together equally between them, and would add up to the first part if second order were exact. The shares leave out what removing the smearing adds, so they are at best a rough guide to which element causes the anisotropy.", "Orbital moments are means over a site's atoms, projected on orthogonalised (Löwdin) atomic orbitals, in second variation, and positive where parallel to the atom's spin.", "The elements' parts nearly cancel, so second variation may be far off a self-consistent result.", "The dipolar part is summed over the spin density of the run without spin–orbit coupling. It leaves out each atom's field on itself, taking an atom to be all the points that lie nearest to it. With touching spheres as the atoms, it would be +0.0020 meV per magnetic atom, in place of +0.0013.", "In its projected form, r²SCAN sees the spin density only along the direction that is being tested, so a tilt of the spins away from that direction has no exchange field.", "By the DFT code's own check, second variation's spin–orbit part may be off even in sign, through terms of higher order in the coupling or too coarse a k-mesh.", "The finest k-mesh has 1,024 points. The directions' energies are summed on it by tetrahedra, which have no smearing but converge more slowly with the k-mesh. The density, the spin and orbital moments and the elements' shares have a Gaussian smearing of 0.1 eV. The PAW data and the cutoff, of 561 eV, are the defaults of the DFT code.", "The remaining notes are on the crystal's structure and ground state.", "Only some starts reach its moments, and DFT often gives such a metal moments that the real one lacks, so this one's may not be real.", "The energy above the hull isn't given."]}, "run_times": {"this_property": ["r²SCAN single point (10 atoms, 128 k-points, spin-polarised): 92 s on 4 vCPUs (Intel Xeon).", "NumPy and SciPy, dipolar sum over the spin density: 12 s on 4 vCPUs (Intel Xeon).", "r²SCAN single point with force-theorem magnetic anisotropy, continued from the converged state, 2 runs (10 atoms, 128 k-points, spin-polarised): 3.3 min and 10 min (1,024-point k-mesh for the non-self-consistent bands) on 4 vCPUs (Intel Xeon).", "Together these used 60 vCPU-minutes."]}}